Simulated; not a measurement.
{"formula": "KPaV2O8", "space_group": "P-3m1", "property": "band gap under pressure", "method": {"name": "r²SCAN, from cells of slightly less and more volume with the shape and atoms relaxed, at 0 K", "program": "dft", "known_error": "In our tests of r²SCAN on nine mostly stiff crystals without moments, the gap's dE/d ln V was on average 1.0 eV from the measured one and its dE/dP 7 meV per GPa, though a soft crystal's error per GPa can be many times that."}, "notes": ["The slopes leave out spin–orbit coupling, which can change them.", "The remaining notes are on the crystal's structure and ground state.", "Few compounds of Pa have been made, so a missing competing phase is likelier than usual.", "Where empty 5f levels set the gap, that in r²SCAN can be far narrower than a hybrid functional's, and we haven't tested it against measurement."], "caution": "Some of these results are doubtful; see the notes after them.", "values": {"gap_slope_with_pressure_meV_per_GPa": 8.6, "gap_slope_with_log_volume_eV": -0.22, "least_direct_gap_slope_with_log_volume_eV": -0.36, "hydrostatic_bulk_modulus_GPa": 25.3}, "structure": {"cell": {"a": 5.806, "c": 7.43}, "sites": [["K", "1a", 0, 0, 0], ["Pa", "1b", 0, 0, 0.5], ["V", "2d", "1/3", "2/3", 0.2427], ["O", "2d", "1/3", "2/3", 0.0264], ["O", "6i", 0.1692, 0.8308, 0.321]], "relaxed_in": "r²SCAN", "starting_structure": "a calculated one from the Alexandria database"}, "ground_state": {"method": "r²SCAN", "program": "dft", "energy_above_hull_meV_per_atom": 0, "band_gap_eV": 3.46, "band_gap_with_spin_orbit_eV": 3.39, "magnetic_order": "none"}, "notes_on_the_results": {"notes": ["With 2% less and more volume (steps of 0.02 in ln V), and the shape and atoms relaxed, the pressure changes by +0.56 and −0.45 GPa, which is a bulk modulus of 25.3 GPa. Each 1% of volume changes a by 0.15% and c by 0.70%.", "The r²SCAN gap changes by +6 meV when squeezed and by −3 meV when stretched, so dE/d ln V is −0.22 eV and dE/dP is 8.6 meV per GPa. The two sides differ, so that slope is rough.", "The least direct gap changes by +9 meV when squeezed and by −6 meV when stretched, so its dE/d ln V is −0.36 eV and its dE/dP is 14.4 meV per GPa.", "A slope of under 1 eV in the volume is within the method's error, so even its sign is unsure."]}, "run_times": {"this_property": ["r²SCAN relaxation in a fixed cell, 5 runs (12 atoms, 240 k-points): from 7 s (1 step) to 15 s (4 steps) on 16 vCPUs (Intel Xeon), summing to 59 s.", "r²SCAN single point with band energies, 3 runs (12 atoms, bands at 36 k-points): from 16 s (48 k-points) to 17 s (4×4×4 k-mesh) on 4 vCPUs (Intel Xeon), summing to 49 s.", "Together these used 19 vCPU-minutes."]}}